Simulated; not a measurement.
{"formula": "Sr2SiS4", "space_group": "P2_1/m", "property": "spin–orbit splittings at the band edges", "method": {"name": "r²SCAN with spin–orbit coupling", "program": "dft", "known_error": "In our tests on 11 semiconductors with no atom heavier than tellurium, r²SCAN's split-off energies were typically 5% under the measured ones (in Carrier and Wei, arXiv:cond-mat/0403409), while its gaps are usually too narrow, and its spin splittings have had only one test against measurement (Sakano et al., arXiv:1205.3005)."}, "notes": ["The bands, and so the gap, were made self-consistent with spin–orbit coupling, with no atom moved.", "The crystal has an inversion, which with time reversal keeps every level twofold, so no band's spins are split.", "Coordinates of k are in the reciprocal axes of the conventional cell.", "The remaining notes are on the crystal's structure and ground state.", "The gap in r²SCAN is typically 20 to 30% too narrow, by our tests."], "caution": "The crystal's structure or ground state is in some doubt; see the notes after the results.", "values": {"r²SCAN_gap_without_the_coupling_eV": 3.4, "r²SCAN_gap_with_the_coupling_eV": 3.39, "valence_top_at": "Γ", "conduction_bottom_at": "zone-boundary point k = (0.5, 0, 0)", "valence_spin_splitting_meV": 0, "valence_spin_splitting_coefficient_α_eV_Å": 0, "conduction_spin_splitting_meV": 0, "conduction_spin_splitting_coefficient_α_eV_Å": 0}, "measured": ["Measured: band gap 4.35 eV (monoclinic P21/m, powder, diffuse reflectance).", "Measured: optical gap 4.35 eV (roughly, the onset of absorption, at an unstated temperature, by diffuse reflectance, on a powder)."], "structure": {"cell": {"a": 6.605, "b": 6.658, "c": 8.256, "beta": 108.23}, "sites": [["Sr", "2e", 0.2163, 0.25, 0.0485], ["Sr", "2e", 0.2749, 0.25, 0.5706], ["Si", "2e", 0.7787, 0.25, 0.2031], ["S", "2e", 0.583, 0.25, 0.3647], ["S", "2e", 0.6129, 0.25, 0.938], ["S", "4f", 0.0103, 0.5016, 0.7373]], "relaxed_in": "r²SCAN", "starting_structure": "a calculated one from the Materials Project"}, "ground_state": {"method": "r²SCAN", "program": "dft", "energy_above_hull_meV_per_atom": 0, "magnetic_order": "none"}, "notes_on_the_results": {"notes": ["Without the coupling, neither edge is a threefold level that lies clear of the other bands, so no split-off energy is given.", "The remaining notes are on the crystal's structure and ground state.", "Learned potentials relaxed some other structures of this formula and put them higher, and DFT didn't calculate them, so one may still be lower."]}, "run_times": {"this_property": ["r²SCAN+SOC single point with band energies (14 atoms, 24 k-points, with a search for the band edges): 5.8 min on 16 vCPUs (Intel Xeon)."]}}